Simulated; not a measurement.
{"formula": "Zn3GaAlSe6", "space_group": "R3", "property": "point defect", "of": {"defect": "interstitial H"}, "method": {"name": "r²SCAN supercell at one k-point, searched from several starting structures in PBEsol, corrected for its size, and set against HSE06's band edges", "program": "VASP 6.6.1, with our DFT code for the band edges and the permittivity, and pydefect 0.10.1 for the correction", "known_error": "Hydrogen's levels were 0.07 eV from measured ones on average in eight semiconductors; formation energies were 0.5 eV off for Schottky and Frenkel pairs, nearly all in halides, and a like calculation of neutral oxygen vacancies was 0.8 eV off."}, "notes": ["Charges from +1 to −3 were calculated, in a supercell of 55 atoms whose images lie 10.2 Å apart. There, at one mean-value k-point, away from Γ, VASP relaxed 17 defect structures with PBEsol, and then, with r²SCAN, the best at each charge that the defect held. A relaxation stops, often at its first step in the second functional, once it is predicted to gain under 4 meV more in the first or 8 meV in the second, and that gain is counted. One that runs out of steps may have up to 50 meV left. The size correction (after Kumagai and Oba) uses a static permittivity of 9.0 to 9.7 by axis.", "H₂ is taken as no richer than at 1000 K and 1 bar, and all else is at 0 K.", "Only its likeliest places were calculated, so a lower one may have been missed. Only the nearest neighbours are listed, so longer bonds may be left out. HSE06 often makes so wide a gap too narrow, by a few tenths of an eV or, in the widest, by over 2 eV, so levels may lie further from one edge or both than is given, and one just inside the true gap may be missed. The edges' error also passes into the formation energies of charged states, and of those with a shallow or localised carrier.", "The remaining notes are on the crystal's structure and ground state.", "The gap in r²SCAN is typically 20 to 30% too narrow, by our tests."], "caution": "Some of these results are doubtful; see the notes after them.", "structure": {"cell": {"a": 6.867, "c": 19.354}, "sites": [["Zn", "9b", 0.0057, 0.3154, 0], ["Ga", "3a", 0, 0, 0.1647], ["Al", "3a", 0, 0, 0.5006], ["Se", "3a", 0, 0, 0.2907], ["Se", "3a", 0, 0, 0.6261], ["Se", "3a", 0, 0, 0.9478], ["Se", "9b", 0.0005, 0.3363, 0.127]], "relaxed_in": "r²SCAN", "starting_structure": "a calculated one, made by putting other elements into a structure from the Materials Project or the Crystallography Open Database and relaxing it with the learned potential PET-OMat"}, "values": {"host_band_gap_eV": 2.58, "stable_charges": [1, -1], "transition_levels": [{"charges": "+1/-1", "above_valence_band_eV": 1.59, "below_conduction_band_eV": 0.99}], "formation_energy_with_fermi_level_at_valence_band_top_eV": {"+1": 0.38, "-1": 3.57, "-2": 6.86, "-3": 9.66}, "formation_energy_with_fermi_level_in_mid_gap_eV": 1.67, "growth_for_these_energies": {"favours_the_defect": "most", "chemical_potentials_from_elements_at_0_K_eV": {"H": -0.71}, "in_equilibrium_with": ["H₂ gas at 1000 K and 1 bar"]}}, "ground_state": {"method": "r²SCAN", "program": "our DFT code", "energy_above_hull_meV_per_atom": 22, "magnetic_order": "none"}, "notes_on_the_results": {"notes": ["Aligned by the mean electrostatic potential, HSE06's valence-band top lies 0.32 eV below r²SCAN's, and its conduction-band bottom 0.18 eV above r²SCAN's, whose gap is 2.09 eV with the supercell's settings. Unless it is said below, a deep level stays put while those edges move, so its depth changes by that edge's shift.", "The level (+1/−1) takes more than one electron at once (negative U), and there the charge 0 lies 0.54 eV higher with its electron self-trapped (and its self-interaction taken out).", "At a charge of +1, it has 1 Se at 1.54 Å. At a charge of −1, it has 1 Al at 1.69 Å and 1 Ga at 1.85 Å.", "These further numbers aren't settled. The distortion that traps the electron costs 0.75 eV, so that its light would peak at 1.38 eV.", "With the Fermi level at the valence-band top, the formation energy is 2.51 eV at a charge of 0. By these runs that charge is never stable."]}, "run_times": {"this_property": ["Our DFT code, r²SCAN single point (11 atoms, 50 k-points): 6 s on 4 vCPUs (AMD EPYC).", "Our DFT code, HSE06 single point with band energies (11 atoms, 50 k-points, bands at 2 k-points): 2.1 min on 16 vCPUs (Intel Xeon).", "Our DFT code, r²SCAN single point with band energies (11 atoms, 81 k-points, bands at 4 k-points): 8 s on 4 vCPUs (AMD EPYC).", "Our DFT code, r²SCAN DFPT Γ-point phonons, permittivity and Born charges with their ground state (11 atoms, 4×4×4 k-mesh, further k-points of its own for the field's response): 84 s on 16 vCPUs (AMD EPYC).", "pydefect, finite-size charge corrections, 23 runs: 2 s each on 4 vCPUs, summing to 46 s.", "Its runs, timed or not, include those on the perfect crystal, and any on an element, but not those behind its hull of competing phases."]}}